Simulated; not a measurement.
{"step": "Ir(CH2CHCH2)2(CH2CCH2)* → Ir(CH2CHCH2)2* + CH2CCH2*", "face": "Ir(111)", "about": "Part of a network of reactions for the thermal atomic layer deposition of Ir on itself. The slab was cut from the crystal at rev-vdW-DF2's lattice (a = 3.859 Å), and is 11.1 Å thick, with its lowest 67% of atoms held. In rev-vdW-DF2's tests of this slab with Cl, CO and an adatom, a finer k-mesh than the energies' moved an energy of adsorption by up to 0.02 eV (1.0%), a wider cell (where the site was the same) by 0.05 eV (2.3%), and more held layers by 0.06 eV (2.9%), where the percentages are of those energies' mean size.", "method": "Plane-wave PAW DFT in our DFT code. rev-vdW-DF2 made the structures and vibrations, from starts that learned potentials proposed, and r²SCAN+rVV10, optB88-vdW and RPBE are single points on those structures. optB88-vdW is close kin to rev-vdW-DF2, so their agreement shows little, and RPBE has no dispersion, so it binds large fragments too weakly. A star marks what is adsorbed. Each fragment is alone in its cell on a clean face, where a film that grows is crowded and rough. Energies are electronic, with no zero-point energy unless they say so. The slab is Ir150, with its lowest 100 atoms held, in a cell of 1.61 nm² by 30 Å, with a dipole correction. Its k-mesh is 2×2 shifted for structures and 3×3 shifted for energies, which are extrapolated from a Gaussian smearing of 0.2 eV. Each energy had a search for lower electronic states. rev-vdW-DF2's also tested for a magnet, and the other methods have spin only where it found one. Wavenumbers are with the slab held still, so by the reduced mass the stretch of a bond to one of its atoms is too low, by up to about half where that atom is much the lighter. Reactants and products are each at their lowest found, and apart, from runs that aren't among those timed here. Atoms count as bonded within 1.22 times the sum of their covalent radii plus 0.1 Å, and hollows of different stacking aren't told apart.", "search": "The learned potential PET-MAD began 32 scans, and refined the lowest, which it also tried at 24 other places. Another learned potential climbed from 32 copies of the lowest tops. DFT tried 1 of the lowest paths, and a lower one may exist. Moves between sites and conformers are taken to be faster than the step. One calculator jumped between all these structures, which is the likely cause of any warning on its trajectory's energy.", "known_errors": ["Against 15 barriers of small molecules on Ru, Rh, Ir and NiAl, derived from measurements (three are those of functionals that match molecular beams, one of them RPBE), the mean absolute error was 0.41 eV (46% of the mean size) in rev-vdW-DF2, 0.50 (55%) in r²SCAN+rVV10, 0.35 (39%) in optB88-vdW and 0.16 (18%) in RPBE. On average rev-vdW-DF2 put the 7 from the gas 0.56 eV (77%) too low, the 5 splittings on the surface 0.29 eV (31%) too low and the 3 recombinations 0.28 eV (22%) too high. In rev-vdW-DF2, 29 differences between them of over 0.2 eV (0.87 on average) were 58% off, and 86% had the right sign. So rev-vdW-DF2 missed our pass mark (0.2 eV and 25%, with differences under 50% off and 85% right in sign). RPBE met it. Trends between faces are barely tested. No measured case had a halogen, a precursor or a large ligand, or was on Mo or a silicide.", "In all 26 whole reactions that were checked against tabulated enthalpies (of metal halides, carbonyls and RuO₄), all four methods put the way from the gaseous precursor to the film too far uphill, by a mean 1.6 to 1.9 eV a molecule (47% to 57% of the mean size). Their spread doesn't show this error, and how it's shared among the steps is unknown.", "A random 162 steps were searched again on PET-MAD alone, about three times as hard and from another seed. In rev-vdW-DF2 its top was over 0.1 eV lower (about 14% of a typical barrier) in 24, and that much higher in 11. Only 10 of the lower ones were converged saddles that lead to the products, and those were at most 0.5 eV lower.", "As a test of the program alone, VASP made r²SCAN+rVV10 single points on the same structures for 1099 steps of smaller fragments without spin. Its barriers differed from our DFT code's by a mean 0.004 eV (0.6% of their mean size), and by at most 0.03."], "outcome": "On the lowest proposed path DFT couldn't converge this step's saddle, so the barrier is only an estimate, which may be too high or too low. The top is no stationary point: DFT relaxed it with its reacting coordinates held where PET-MAD's path was highest, and with springs on any other bond within the adsorbate that was about to part. ", "reaction_energy_eV": {"rev-vdW-DF2": -0.29, "r²SCAN+rVV10": -0.4, "optB88-vdW": -0.26, "RPBE": -0.45, "range": "0.19 eV, 54% of their mean size (0.14 eV without RPBE)", "signs": "agree"}, "in_rev-vdW-DF2": {"apart": {"Ir(CH2CHCH2)2(CH2CCH2)*": "Ir to 3 Ir; C to 1 Ir (×5)", "Ir(CH2CHCH2)2*": "Ir to 3 Ir; C to 1 Ir (×3)", "CH2CCH2*": "C to 1 Ir (×2); C to 2 Ir"}, "at_the_top": {"bonds_to_the_slab_Å": {"Ir1–Ir(s)": [2.62, 2.66, 2.68], "C2–Ir(s)": [2.14], "C10–Ir(s)": [2.14], "C18–Ir(s)": [2.12], "C21–Ir(s)": [2.07, 2.4], "C22–Ir(s)": [2.17]}, "own_bonds_Å": {"Ir1–C5": 2.18, "C2–C5": 1.49, "Ir1–C7": 2.13, "C5–C7": 1.42, "Ir1–C13": 2.2, "C10–C13": 1.49, "Ir1–C15": 2.15, "C13–C15": 1.43, "C18–C21": 1.46, "C21–C22": 1.44}, "bader_charge_e": -0.19, "bader_charges_e": {"Ir1": 0.36, "C2": -0.1, "C5": -0.05, "C7": -0.11, "C10": -0.1, "C13": -0.04, "C15": -0.11, "C18": -0.13, "C21": -0.2, "C22": -0.1}, "work_function_eV": {"clean": 5.75, "with_it": 4.71}, "d_band_centre_of_the_bonded_atoms_when_clean_eV": -2.13, "largest_move_of_a_slab_atom_Å": 0.16, "wavenumbers_cm-1": "29 69 76 106 109 134 147 169 208 225 238 270 328 364 372 399 406 421 455 463 467 540 548 549 685 686 690 737 779 801 881 885 897 901 910 947 951 953 963 972 1007 1044 1057 1075 1119 1152 1172 1189 1203 1228 1346 1349 1385 1391 1392 1413 1445 1454 2893 2922 2932 2968 2979 2982 2989 2993 2993 3004 3016 3043 3069 3082", "structure_Å": "Ir1 0.00 0.00 2.17; C2 -2.81 1.56 2.25; H3 -2.78 2.63 2.51; H4 -3.82 1.18 2.46; C5 -1.81 0.81 3.08; H6 -2.23 -0.02 3.66; C7 -0.65 1.46 3.58; H8 -0.44 2.48 3.22; H9 -0.28 1.25 4.59; C10 0.26 -3.16 2.27; H11 1.32 -3.23 2.54; H12 -0.25 -4.10 2.57; C13 -0.40 -2.02 2.96; H14 -1.49 -2.09 3.03; C15 0.29 -1.21 3.92; H16 -0.26 -0.84 4.79; H17 1.35 -1.41 4.11; C18 2.71 1.20 2.13; H19 1.76 1.68 2.42; H20 3.53 1.50 2.79; C21 2.69 -0.21 1.76; C22 3.77 -1.07 2.18; H23 3.55 -2.12 2.39; H24 4.51 -0.63 2.87; Ir(s) -1.24 -0.82 0.01; Ir(s) 1.53 -0.83 0.16; Ir(s) 0.14 1.60 0.03; Ir(s) -2.59 1.56 0.12; Ir(s) 0.16 -3.19 0.13; Ir(s) 2.91 1.63 0.06; Ir(s) 4.29 -0.84 0.09"}}, "notes": ["Whatever has over nine atoms other than H is in a wider cell than the rest. Each energy is taken against its own cell's clean slab."], "run_times": ["a search for a fragment's poses with the learned potential PET-MAD (174 atoms): 1,756 s on 16 vCPUs (AMD EPYC).", "a search for a step's saddles with the learned potential PET-MAD (174 atoms): 2,932 s on 16 vCPUs (AMD EPYC).", "rev-vdW-DF2 search for a saddle and its ends in our DFT code, with the learned potential PET-MAD choosing the steps, 2 runs (174 atoms): 1,015 to 11,375 s each on 16 vCPUs (AMD EPYC).", "rev-vdW-DF2 relaxation of a slab in our DFT code (150 atoms): 177 s on 16 vCPUs (AMD EPYC).", "a run of our DFT code that needed more memory, 2 runs (150 to 174 atoms): 260 to 281 s each on 16 vCPUs (AMD EPYC).", "rev-vdW-DF2 single point on a slab in our DFT code, with a search for lower electronic states, 2 runs (150 to 174 atoms): 901 to 962 s each on 32 vCPUs (AMD EPYC).", "r²SCAN+rVV10 single point on a slab in our DFT code, with a search for lower electronic states, 2 runs (150 to 174 atoms): 475 to 1,614 s each on 16 vCPUs (AMD EPYC, Intel Xeon).", "optB88-vdW single point on a slab in our DFT code, with a search for lower electronic states, 2 runs (150 to 174 atoms): 189 to 283 s each on 16 vCPUs (AMD EPYC).", "RPBE single point on a slab in our DFT code, with a search for lower electronic states, 2 runs (150 to 174 atoms): 123 to 569 s each on 16 vCPUs (AMD EPYC, Intel Xeon).", "rev-vdW-DF2 single point on a slab in our DFT code, with a search for lower electronic states (150 atoms): 111 s on 16 vCPUs (AMD EPYC).", "searches for saddles and their ends with a learned potential, and not DFT (174 atoms): 21 s on one shared H100.", "rev-vdW-DF2 force constants of an adsorbate by finite differences in our DFT code, 4 runs (174 atoms): 2,019 to 4,149 s each on 16 vCPUs (AMD EPYC, Intel Xeon)."]}